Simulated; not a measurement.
{"formula": "Rb2(N3)I", "space_group": "P4/mbm", "property": "orbital make-up of the electronic states", "method": {"name": "r²SCAN+rVV10, with Löwdin's projections of the states", "program": "our DFT code", "known_error": "In our tests on 61 crystals, our DFT code and VASP agreed within 0.05 eV on a centre and 1 point on a share nine times in ten, but another choice of orbitals often changes a share by 10 to 60% of itself, and typically moves a centre by 0.1 eV, or by 0.3 for an early metal's d and 0.7 for a metal's p."}, "notes": ["Our DFT code projects the states on free atoms' orbitals, made orthogonal by Löwdin's method, and our own script averages over energy, so counts and shares are approximate.", "A shell's centre is the mean energy of the middle 80% of its filled states, over all its element's atoms, and its marks are the means around their 10% and 90% points. Its count includes its share of the bonds, so a formally empty shell has one too.", "What a shell has below the lowest energy that is counted, as in the 2s bands of N, O and F, is left out, so its count can be short.", "Energies are from the valence-band top, and states are counted down to −12 eV, or −17 for Rb 4p. A shell may have gaps between its marks, so its centre is a mean and needn't be a level. Weight in a distant band can pull a mark far out, and the centre too.", "The shares of the highest filled and the lowest empty state are means over any states that are degenerate with them. Those within 0.3 eV can differ, since a flatter band nearby can outweigh that state.", "These states are calculated without spin–orbit coupling, which would split I 5p and Rb 4p.", "The remaining notes are on the crystal's structure and ground state.", "r²SCAN makes azides too stable beside N₂. So an azide can seem stable though the real one would release energy by giving off N₂.", "The gap in r²SCAN+rVV10 is typically 20 to 30% too narrow, by our tests.", "With spin–orbit coupling a gap in r²SCAN+rVV10 is usually too narrow, so it needn't be nearer the real one than the gap without."], "caution": "Some of these results are doubtful; see the notes after them.", "structure": {"cell": {"a": 6.218, "c": 7.924}, "sites": [["Rb", "4e", 0, 0, 0.2631], ["N", "2c", 0, 0.5, 0.5], ["N", "4h", 0.1339, 0.6339, 0.5], ["I", "2d", 0, 0.5, 0]], "relaxed_in": "r²SCAN+rVV10", "starting_structure": "a calculated one from the Materials Project"}, "values": {"filled_shells": {"Rb 4p": {"electrons_per_atom": 6.0, "centre_eV": -9.7, "lower_mark_eV": -9.9, "upper_mark_eV": -9.5}, "N 2p": {"electrons_per_atom": 3.3, "centre_eV": -3.94, "lower_mark_eV": -6.7, "upper_mark_eV": -0.3}, "I 5p": {"electrons_per_atom": 5.7, "centre_eV": -0.84, "lower_mark_eV": -1.4, "upper_mark_eV": -0.2}}, "shares_within_0.3_eV_of_the_valence_band_top_percent": {"N 2p": 60, "I 5p": 38, "the rest": 2}, "shares_within_0.3_eV_of_the_conduction_band_bottom_percent": {"N 2p": 35, "I 5p": 1, "the rest": 65}, "shares_of_the_highest_filled_state_percent": {"N 2p": 99, "the rest": 1}, "shares_of_the_lowest_empty_state_percent": {"N 2p": 35, "the rest": 65}}, "ground_state": {"method": "r²SCAN+rVV10", "program": "our DFT code", "energy_above_hull_meV_per_atom": 0, "magnetic_order": "none"}, "notes_on_the_results": {"notes": ["The highest energy at which Rb 4p holds most of the states is −9.42 eV, and the next band begins 2.65 eV above that.", "The rest of the states lies in shells that aren't named, such as most elements' outer s, or in no orbital, as between the atoms. At the conduction-band bottom it is so large that the named shells are a poor description. Most metals' empty p shells aren't projected on, so their neighbours' counts and shares take in part of that weight."]}, "run_times": {"this_property": ["Our DFT code, r²SCAN+rVV10 single point with density of states (12 atoms, 4×4×4 k-mesh, 567-point k-mesh for the density of states): 15 s on 16 vCPUs (Intel Xeon)."]}}